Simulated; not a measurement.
{"series": "The residual resistivity of MoSi2 (C11b) with Mo on sites of Si", "what_changes": "their number", "about": "These values are gathered from the members' own records, and the series may have further members that aren't given here. A pair of members is compared in the methods that have both. The methods disagree on it if two put it in opposite orders, each by more than any stated margin, and it's otherwise too close to tell if one is within that margin. Signs are counted likewise. A percentage is null where the mean size is within the margin. Agreement between methods doesn't show that they're right.", "quantities": [{"quantity": "the residual resistivity, in µΩ·cm", "methods_and_checks": ["The Kubo–Greenwood formula on plane-wave DFT in VASP, with our own extrapolation from an added scattering rate η to none, in three random supercells of about 200 sites, with their atoms at rest after relaxations by a learned potential and then PBEsol. The cells' scatter leaves a value unsure by several per cent or more, in all the methods alike, so close members' order is unsure. We didn't calculate whether a crystal would hold so much disorder. We compared about 680 of our results with about 3 defects for each 100 sites, in PBEsol, with the dilute limit by another method and program, which they needn't match exactly. In hosts with ample carriers, about 530 defects with no spin gave a median of 0.99 times that limit, with four fifths between 0.78 and 1.22 times, and all between 0.3 and 2.5. Another 70 weak scatterers, whose limit is under 5 µΩ·cm, gave 0.8 to 2.3 times, and 34 that were run with spin 0.2 to 1.9. In semimetals and other hosts with few carriers, 46 gave 0.1 to 3.3 times. That leaves out the cases that we call unresolved and ten whose guests lay in another place, and no larger amount was compared. The functionals share these errors, so their spread is no bound on them. This method narrowly passed its lab check on crystals. r²SCAN (or PBEsol, for three with moments) was off by a factor of 1.32 on average, where our limit for passing is 1.35, against the measured residual resistivities of 21 crystals with 2 to 26% of vacancies or solutes. It gave 0.6 to 1.3 times the measured value, but 3.5 times for one nitride whose perfect crystal is unstable. It put in the right order all ten pairs that differ only in amount, and whose measured values differ by over 20%. None had interstitials or exchanged atoms, and none was of NiAl, TiN, Ru, Mo, Rh or Ir."], "members": [{"member": "3.2 for each 100 of all its sites, which is 5% of its Si sites", "note": "Its moments began parallel, and its electrons' spins never flip. Unaligned moments or spin–orbit coupling could raise the value. r²SCAN tends to overestimate metals' moments. Above about 300 µΩ·cm, localisation and the functionals' too small gaps matter, so the true value may be far higher. The perfect crystal has few or slow carriers, which so few k-points sample poorly, so with few or weak defects the value may be off severalfold.", "PBEsol": 384.0, "r²SCAN": 416.0, "LDA": 379.0}, {"member": "5.8 for each 100 of all its sites, which is 9% of its Si sites", "note": "Above about 300 µΩ·cm, localisation and the functionals' too small gaps matter, so the true value may be far higher. The perfect crystal has few or slow carriers, which so few k-points sample poorly, so with few or weak defects the value may be off severalfold. ", "PBEsol": 394.0, "r²SCAN": 436.0, "LDA": 388.0}, {"member": "12.2 for each 100 of all its sites, which is 18% of its Si sites", "note": "Above about 300 µΩ·cm, localisation and the functionals' too small gaps matter, so the true value may be far higher. The perfect crystal has few or slow carriers, which so few k-points sample poorly, so with few or weak defects the value may be off severalfold. A cell changed its shape by 3%, which a film's surroundings might not allow.", "PBEsol": 317.0, "r²SCAN": 345.0, "LDA": 313.0}], "agreement": {"margin": 2.0, "all methods": {"on_each_member's_sign": {"agree": 3, "disagree": 0}, "on_each_pair's_order": {"agree": 3, "disagree": 0}}, "r²SCAN against PBEsol": {"on_each_member's_sign": {"agree": 3, "disagree": 0}, "on_each_pair's_order": {"agree": 3, "disagree": 0}, "mean_difference": 34.0, "mean_absolute_difference_as_percent_of_the_mean_size": 9.3, "mean_absolute_difference_in_changes_between_members_as_percent_of_their_mean_size": 18.2}, "LDA against PBEsol": {"on_each_member's_sign": {"agree": 3, "disagree": 0}, "on_each_pair's_order": {"agree": 3, "disagree": 0}, "mean_difference": -5.0, "mean_absolute_difference_as_percent_of_the_mean_size": 1.4, "mean_absolute_difference_in_changes_between_members_as_percent_of_their_mean_size": 2.6}}}]}